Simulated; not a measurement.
{"formula": "Zr3AuIn2", "space_group": "P4/mmm", "property": "surface energy and work function", "of": {"face": "(1 0 0)", "termination": "half a plane of AuIn2, with 3 Zr at 1.57 Å beneath it as cut"}, "method": {"name": "r²SCAN on a slab", "program": "dft", "known_error": "In our r²SCAN tests, work functions were 0.2 eV too low on average and up to 0.7 (37 faces of 16 crystals), and five elements' mean surface energies within 21% of measurement; compounds' are untested."}, "notes": ["The surface stress is rough: in our test on one face of a metal, it went from 0.8 to 1.9 N/m with the mesh and the thickness.", "The cut leaves half of one plane on each side, and a face that ends in a whole plane can have very different values.", "The slab is bare and stoichiometric. A learned potential (PET-OMat) chose its cut and starting positions, from which r²SCAN relaxed it. A reconstruction may have been missed, and no other thickness was tried.", "The values leave out spin–orbit coupling."], "structure": {"cell": {"a": 3.137, "c": 12.85}, "sites": [["Zr", "1a", 0, 0, 0], ["Zr", "2g", 0, 0, 0.3459], ["Au", "1d", 0.5, 0.5, 0.5], ["In", "2h", 0.5, 0.5, 0.173]], "relaxed_in": "r²SCAN", "starting_structure": "a calculated one from the Alexandria database", "slab": {"atoms": 60, "thickness_A": 15.7, "surface_cell": {"a": 3.14, "b": 25.7, "gamma": 90.0}}}, "values": {"surface_energy_J_per_m2": 1.65, "work_function_eV": 3.98, "tensile_surface_stress_averaged_over_directions_N_per_m": 0.8, "outer_atoms_move_out_from_slab_middle_A": {"Au": -0.01, "In": -0.09}}, "ground_state": {"method": "r²SCAN", "program": "dft", "energy_above_hull_meV_per_atom": 13, "magnetic_order": "none"}, "notes_on_the_results": {"notes": ["The cut breaks 19.8 Zr–In (3.14 Å), 9.9 Zr–Au (2.97 Å), 7.4 Zr–Zr (3.14 Å), 5.0 In–In (3.14 Å) and 2.5 Au–Au (3.14 Å) bonds per nm², for the two new faces together.", "Another cut of this face gives 1.72 J/m², as the mean of its two sides."]}, "run_times": {"this_property": ["The learned potential PET-OMat, first guess at the structure, which DFT may not use (6 atoms): 9 s on 4 vCPUs (AMD EPYC).", "The learned potential PET-OMat, screening and relaxations of candidate slabs, 3 runs (at most 112 atoms): from 20 s (1 face) to 3.2 min (14 faces) on 16 vCPUs (AMD EPYC), summing to 4.7 min.", "r²SCAN relaxation in a fixed cell, 3 runs (cell with vacuum, 5 steps): from 65 s (30 atoms, 36 k-points) to 2.8 min (60 atoms, 24 k-points) on 16 vCPUs (Intel Xeon), summing to 5.2 min.", "r²SCAN relaxation in a fixed cell, 2 runs (6 atoms, 144 k-points, cell with vacuum): 39 s (4 steps) and 44 s (5 steps) on 4 vCPUs (Intel Xeon).", "r²SCAN single point, 4 runs: from 30 s (30 atoms, 72 k-points, cell with vacuum) to 2.2 min (60 atoms, 54 k-points, cell with vacuum) on 16 vCPUs, summing to 4.4 min.", "r²SCAN single point, 5 runs (6 atoms): from 48 s (324 k-points, cell with vacuum) to 2.6 min (1,872 k-points) on 4 vCPUs (Intel Xeon), summing to 7.2 min.", "Together these used 4.4 vCPU-hours.", "These runs were for 5 cuts of its faces together."]}}